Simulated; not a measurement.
{"formula": "Ti6Ni2N", "space_group": "C2/m", "property": "Bader charges", "method": {"name": "r²SCAN, with Bader's analysis of the density", "program": "our DFT code", "known_error": "In our tests on over 100 crystals, our DFT code's and VASP's mean charges of an element differed by 0.01 e in the median, and by about 0.3 e at most, in perchlorates, where our DFT code's match a calculation with all the electrons."}, "notes": ["Sites are numbered by element in the order of the structure's list, and are given only where an element's atoms differ by 0.05 e or more.", "A Bader charge is not an oxidation state: in a salt it's usually smaller, and in an alloy it also counts how the atoms share the space.", "Our own script averages the atoms' charges, and gives any maximum of the density on a bond between two like atoms of a non-metal or metalloid to those atoms.", "Electrons between the atoms, as in an electride, count as an atom's unless the density has a maximum there."], "values": {"mean_charges_e": {"Ti": 0.99, "Ni": -2.01, "N": -1.93}, "charges_of_unlike_sites_e": {"Ti1": 0.99, "Ti2": 1.3, "Ti3": 0.68}, "mean_basin_volumes_Å3": {"Ti": 12.4, "Ni": 20.2, "N": 11.2}}, "structure": {"cell": {"a": 10.168, "b": 3.006, "c": 8.252, "beta": 90.92}, "sites": [["Ti", "4i", 0.0634, 0, 0.2425], ["Ti", "4i", 0.3691, 0, 0.0564], ["Ti", "4i", 0.37, 0, 0.446], ["Ni", "4i", 0.2403, 0, 0.7437], ["N", "2a", 0, 0, 0]], "relaxed_in": "r²SCAN", "starting_structure": "a calculated one from the Alexandria database"}, "ground_state": {"method": "r²SCAN", "program": "our DFT code", "energy_above_hull_meV_per_atom": 33, "magnetic_order": "none"}, "run_times": {"this_property": ["Our DFT code, r²SCAN single point with Bader charges (9 atoms, 750 k-points): 19 s on 16 vCPUs (AMD EPYC)."]}}